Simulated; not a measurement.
{"formula": "Sb2Te2O7", "space_group": "C2/m", "property": "effective masses", "method": {"name": "r²SCAN+rVV10 without spin–orbit coupling or phonons, as the bare bands' conductivity masses, averaged over each edge's carriers at 300 K", "program": "The DFT code and BoltzTraP2 26.3.1", "known_error": "In our tests against HSE06 with spin–orbit coupling, r²SCAN's mean masses were 8% off for the electrons of 12 semiconductors and 13% off for the holes of nine, which were mostly too light."}, "notes": ["A carrier's mass is the harmonic mean over directions.", "The distance to the next band is the least at one k-point, among the states within 0.1 eV of the edge.", "Spin–orbit coupling on its heavy atoms can change the masses markedly.", "Coordinates of k are in the reciprocal axes of the conventional cell.", "The remaining notes are on the crystal's structure and ground state.", "The gap in r²SCAN+rVV10 is typically 20 to 30% too narrow, by our tests."], "caution": "Some of these results are doubtful; see the notes after them.", "values": {"electron_mass_mₑ": 1.1, "electron_masses_by_direction_mₑ": {"at 4° from the normal to the bc plane": 0.72, "along b": 1.0, "at 4° from c": 3.2}, "electron_density_of_states_mass_mₑ": 2.3, "effective_density_of_conduction_states_at_300_K_per_cm3": 9e+19, "conduction_bottom_at": "zone-boundary point k = (0, 0, 0.5)", "distance_to_the_next_conduction_band_eV": 0.01, "hole_mass_mₑ": 1.5, "hole_masses_by_direction_mₑ": {"along a": 0.87, "along b": 1.4, "normal to the ab plane": 20}, "hole_density_of_states_mass_mₑ": 3.5, "effective_density_of_valence_states_at_300_K_per_cm3": 1.7e+20, "valence_top_at": "near k = (0.06, 0, −0.32)", "distance_to_the_next_valence_band_eV": 0.67}, "structure": {"cell": {"a": 8.134, "b": 7.549, "c": 5.798, "beta": 100.29}, "sites": [["Sb", "4g", 0, 0.2847, 0], ["Te", "4i", 0.2443, 0, 0.5604], ["O", "2c", 0, 0, 0.5], ["O", "4i", 0.4768, 0, 0.2106], ["O", "8j", 0.2476, 0.1914, 0.7713]], "relaxed_in": "r²SCAN+rVV10", "starting_structure": "a calculated one from the Alexandria database"}, "ground_state": {"method": "r²SCAN+rVV10", "program": "dft", "energy_above_hull_meV_per_atom": 124, "magnetic_order": "none"}, "notes_on_the_results": {"notes": ["The valence band comes within 0.02 eV of its top at the zone-boundary point k = (0, 0, 0.5) too.", "HSE06 puts the conduction bottom at Γ, so the electrons' masses may differ from these.", "With spin–orbit coupling the conduction bottom is at Γ, so the electrons' masses may differ from these."]}, "run_times": {"this_property": ["r²SCAN+rVV10 single point with band energies, 5 runs (11 atoms, 54 k-points): from 7 s (bands at 93 k-points) to 11 s (bands at 320 k-points) on 16 vCPUs (AMD EPYC), summing to 49 s.", "r²SCAN+rVV10 single point with band energies (11 atoms, 54 k-points, bands at 1 k-point): 6 s on 4 vCPUs (AMD EPYC).", "BoltzTraP2, band interpolation and Boltzmann transport (11 atoms, 4 bands, 590 irreducible k-points): 9 s on 4 vCPUs (AMD EPYC).", "Together these used 14 vCPU-minutes."]}}